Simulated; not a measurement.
{"formula": "Eu2Re2O7", "space_group": "Ima2", "property": "band gap", "method": {"name": "HSE06, without phonons or spin–orbit coupling", "program": "dft", "known_error": "In our tests HSE06 gave no result for about one crystal in 500."}, "notes": ["The remaining notes are on the crystal's structure and ground state.", "r²SCAN can make the volume of a compound of divalent Eu 5% too small.", "The magnetic orders were compared without spin–orbit coupling, which is strong on Re, and can change which is lowest.", "r²SCAN can give a metal moments that are too large, or that the real one lacks, and can choose the wrong order."], "caution": "The crystal's structure or ground state is in some doubt; see the notes after the results.", "structure": {"cell": {"a": 10.347, "b": 7.449, "c": 7.389}, "sites": [["Eu", "4a", 0, 0, 0], ["Eu", "4b", 0.25, 0.2285, 0.2588], ["Re", "4a", 0, 0, 0.5067], ["Re", "4b", 0.25, 0.7505, 0.2582], ["O", "4b", 0.25, 0.649, 0.5075], ["O", "8c", 0.1, 0.2296, 0.5071], ["O", "8c", 0.1174, 0.5642, 0.8003], ["O", "8c", 0.1183, 0.5718, 0.2051]], "relaxed_in": "r²SCAN", "starting_structure": "a calculated one from the Open Quantum Materials Database"}, "values": {"band_gap_eV": null}, "ground_state": {"method": "r²SCAN", "program": "dft", "energy_above_hull_meV_per_atom": 61, "band_gap_eV": 0.0, "band_gap_with_spin_orbit_eV": 0.0, "magnetic_order": "antiferromagnetic", "kind_of_order_is_decided_in_this_method": false}, "notes_on_the_results": {"notes": ["HSE06 gave no result. The run of HSE06 didn't finish.", "The remaining notes are on the crystal's structure and ground state.", "Another structure of this formula, one built by analogy in space group Fd-3m, lies 27 meV per atom below the crystal.", "Its Eu has a moment of about 6 μB, which marks it as trivalent, or nearly so. The real trivalent ion has no moment in its ground state, since its orbital moment, which is left out here, cancels its spin. r²SCAN also puts its one empty majority-spin 4f level at or just above the Fermi level, which closes any real gap or makes it far too narrow.", "The magnetic order is undecided, since the lowest states are too close to rank with confidence.", "Against the structure on which the magnetic orders were first compared, the lowest one's relaxation strains the crystal by up to 1.1% and shifts atoms by up to 0.09 Å.", "r²SCAN puts europium's filled 4f states too high, which often closes a gap. In that functional the crystal's electrons nearly fill whole bands, so the real one may well be a semiconductor."]}, "run_times": {"this_property": ["HSE06 single point with band energies, unfinished, 2 runs (44 atoms, 24 k-points, bands at 8 k-points, spin-polarised): 10 h each on 32 vCPUs (Intel Xeon).", "PBEsol+U single point (44 atoms, 4 k-points, spin-polarised): 11 min on 4 vCPUs (Intel Xeon).", "PBEsol+U search for the lowest filling of the orbitals (44 atoms, 4 k-points, spin-polarised, light settings): 5.6 min on 16 vCPUs (AMD EPYC).", "PBEsol+U single point, 6 runs (44 atoms, 4 k-points, spin-polarised): 22 to 34 s each on 4 vCPUs (Intel Xeon), summing to 2.5 min.", "Together these used 642 vCPU-hours."]}}